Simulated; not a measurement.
{"formula": "Y2Mn2Zn15", "space_group": "R-3m", "property": "relaxed structure and formation energy", "method": {"name": "r²SCAN", "program": "dft", "known_error": "On magnetic metals in our tests, it missed measured formation enthalpies by 0.08 eV per atom and volumes by 2% on average. Its competing phases and elements may have used any of our builds. Put on one zero, their energies agreed within 0.13 meV per atom in nine of ten, but about one magnetic run in fifty ended in another state."}, "notes": ["A learned potential took the relaxation's first steps, and DFT finished it. No distortion of lower symmetry was looked for, except any that an order of spins or orbitals brings, so the crystal may be unstable against one.", "The hull is built from a list of measured and predicted phases of these elements, in the same method. Most of those were relaxed by a learned potential and then loosely by DFT, which in a few left the potential's cell as it was.", "In our tests the cohesive energies of 22 transition metals missed by 0.4 eV per atom on average, and a compound carries its elements' errors in proportion.", "The states at the Fermi level are averaged over about 0.1 eV.", "A label such as Zn1 counts that element's sites, in the structure's order.", "The formation energy is relative to hcp Y (ferromagnetic in r²SCAN, unlike the real metal; the moments lower that metal by about 40 meV per Y atom), antiferromagnetic δ-Mn (lower in r²SCAN than its usual form) and hcp Zn.", "Our list of phases has no other structure of this formula, so none was compared.", "r²SCAN can give a metal moments that are too large, or that the real one lacks, and can choose the wrong order."], "values": {"formation_energy_eV_per_atom": -0.26, "energy_above_hull_meV_per_atom": 12, "cohesive_energy_eV_per_atom": 2.2, "band_gap_eV": 0.0, "states_at_fermi_level_per_eV_per_atom": 0.34, "unenhanced_sommerfeld_coefficient_mJ_per_K2_per_mol_of_atoms": 0.8, "density_g_per_cm3": 7.11, "volume_Å3_per_atom": 15.6, "magnetic_order": "antiferromagnetic", "kind_of_order_is_decided_in_this_method": true, "net_moment_μB_per_formula_unit": 0.0, "dimensions_of_bonding": 3, "is_polar": false, "nearest_neighbours_Å": {"Mn–Mn": 2.53, "Zn–Zn": 2.55, "Y–Zn": 3.15}, "neighbours": {"Y": "18 Zn at 3.15 to 3.41 Å and 1 Mn at 3.16 Å", "Mn": "1 Mn at 2.53 Å, 12 Zn (3 at 2.72, 3 at 2.83 and 6 at 2.88 Å) and 1 Y at 3.16 Å", "Zn1": "8 Zn (4 at 2.55 and 4 at 2.59 Å), 2 Mn at 2.72 Å and 2 Y at 3.41 Å [icosahedron]", "Zn2": "8 Zn at 2.55 to 2.73 Å, 2 Mn at 2.88 Å and 2 Y at 3.16 Å [distorted icosahedron]", "Zn3": "8 Zn at 2.56 to 2.73 Å, 1 Mn at 2.83 Å and 3 Y (1 at 3.15, 1 at 3.31 and 1 at 3.41 Å) [distorted icosahedron]"}, "lowest_mixture_of_other_formulas": [{"formula": "Y3Zn22", "space_group": "I4_1/amd", "share_of_atoms": 0.752, "formation_energy_eV_per_atom": -0.3, "structure_is_by_analogy": true}, {"formula": "Mn2Zn", "space_group": "I4/mmm", "share_of_atoms": 0.158, "formation_energy_eV_per_atom": -0.093, "structure_is_from": "our own calculations"}, {"formula": "YZn5", "space_group": "P6/mmm", "share_of_atoms": 0.09, "formation_energy_eV_per_atom": -0.345, "structure_is_from": "the Materials Project"}], "energy_above_that_mixture_meV_per_atom": 12}, "structure": {"cell": {"a": 8.878, "c": 13.024}, "sites": [["Y", "6c", 0, 0, 0.3395], ["Mn", "6c", 0, 0, 0.0971], ["Zn", "9d", 0.5, 0, 0.5], ["Zn", "18f", 0.2911, 0, 0], ["Zn", "18h", 0.1641, 0.8359, 0.4843]], "relaxed_in": "r²SCAN", "before_relaxation": {"source": "a calculated one from the Alexandria database", "space_group": "R-3m", "cell": {"a": 8.958, "c": 13.182}, "sites": [["Y", "6c", 0, 0, 0.3363], ["Mn", "6c", 0, 0, 0.0994], ["Zn", "9d", 0.5, 0, 0.5], ["Zn", "18f", 0.2875, 0, 0], ["Zn", "18h", 0.1644, 0.8356, 0.4822]]}}, "run_times": {"relaxation_and_ground_state": ["The learned potential PET-OMat, first guess at the structure, which DFT may not use (19 atoms): 9 s on 4 vCPUs (Intel Xeon).", "r²SCAN single point (19 atoms, 32 k-points, spin-polarised): 12 s on 4 vCPUs (AMD EPYC).", "r²SCAN single point, 12 runs (spin-polarised): from 10 s (19 atoms, 175 k-points, light settings) to 94 s (38 atoms, 196 k-points) on 16 vCPUs (Intel Xeon), summing to 7.8 min.", "r²SCAN relaxation, 3 runs (spin-polarised): from 35 s (19 atoms, 175 k-points, 5 steps) to 72 s (38 atoms, 196 k-points, 4 steps) on 16 vCPUs (Intel Xeon), summing to 2.6 min.", "r²SCAN single point with band energies (38 atoms, 196 k-points, bands at 60 k-points, spin-polarised): 76 s on 16 vCPUs (Intel Xeon).", "Together these used 3.1 vCPU-hours."]}}